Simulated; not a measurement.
{"material": "V2AlC", "structure_type": "211 MAX phase", "space_group": "P6_3/mmc (194)", "method": "Plane-wave PAW DFT, on a perfect, fully ordered crystal. r²SCAN, PBEsol and RPBE each relaxed it at 0 K within its space group, and searched its primitive cell for a lower electronic or magnetic state. Each keeps its own lattice. The main method is r²SCAN, whose lattice and moments any further method takes, with no such search. Spin–orbit coupling is left out unless it's named. The linearised Boltzmann equation was solved with harmonic phonons and their couplings from density-functional perturbation theory. It leaves out thermal expansion, anharmonicity, defects, and scattering by other electrons or by spins. A mean resistivity is that of the mean conductivity. A mean free path is the Fermi surface's ρλ over the resistivity, unless it's weighted by the current.", "lab_check": "This method missed its lab check. At room temperature the main method differed from the measured phonon-limited resistivities of 10 compounds by a factor of 1.6 on average (7 too low). Studies of one compound can differ by 70%. It differed from 16 less certain values, most of which include defects' resistance, by a factor of 1.9 on average (15 too low).", "conventional_cell_by_method": {"r²SCAN": {"a_A": 2.8852, "c_A": 13.1186}, "PBEsol": {"a_A": 2.878, "c_A": 13.0266}, "RPBE": {"a_A": 2.9233, "c_A": 13.2296}}, "primitive_cell_in_r²SCAN": {"vectors_A": [[2.8852, 0.0, 0.0], [-1.4426, 2.4987, 0.0], [0.0, 0.0, 13.1186]], "fractional_sites": [["Al", 0.3333, 0.6667, 0.25], ["Al", 0.6667, 0.3333, 0.75], ["V", 0.3333, 0.6667, 0.5856], ["V", 0.6667, 0.3333, 0.4144], ["V", 0.6667, 0.3333, 0.0856], ["V", 0.3333, 0.6667, 0.9144], ["C", 0.0, 0.0, 0.0], ["C", 0.0, 0.0, 0.5]]}, "by_method": {"r²SCAN": {"resistivity_uohm_cm": {"295 K": {"along a": 13.9, "along c": 60.8, "mean": 18.7}, "373 K": {"along a": 18.8, "along c": 82.0, "mean": 25.3}, "673 K": {"along a": 36.2, "along c": 152.0, "mean": 48.5}}, "at_295_K": {"mean_free_path_nm": {"along a": 6.36, "along c": 5.12}, "current_weighted_mean_free_path_nm": {"along a": 7.53, "along c": 5.85}}, "on_the_0_K_Fermi_surface": {"electron_phonon_coupling": 0.372, "transport_coupling": {"along a": 0.385, "along c": 0.364}, "log_mean_phonon_meV": 32.3, "squared_plasma_energy_eV2": {"along a": 22.8, "along c": 5.18}}}, "PBEsol": {"resistivity_uohm_cm": {"295 K": {"along a": 12.1, "along c": 47.1, "mean": 16.0}, "373 K": {"along a": 16.5, "along c": 64.7, "mean": 22.0}, "673 K": {"along a": 32.5, "along c": 124.0, "mean": 43.1}}, "at_295_K": {"mean_free_path_nm": {"along a": 7.7, "along c": 6.27}, "current_weighted_mean_free_path_nm": {"along a": 8.81, "along c": 7.08}}, "on_the_0_K_Fermi_surface": {"electron_phonon_coupling": 0.264, "transport_coupling": {"along a": 0.288, "along c": 0.264}, "log_mean_phonon_meV": 35.1, "squared_plasma_energy_eV2": {"along a": 21.2, "along c": 5.4}}}, "RPBE": {"resistivity_uohm_cm": {"295 K": {"along a": 14.3, "along c": 53.5, "mean": 19.0}, "373 K": {"along a": 19.5, "along c": 72.9, "mean": 25.8}, "673 K": {"along a": 37.8, "along c": 136.0, "mean": 49.8}}, "at_295_K": {"mean_free_path_nm": {"along a": 6.7, "along c": 5.49}, "current_weighted_mean_free_path_nm": {"along a": 7.68, "along c": 6.17}}, "on_the_0_K_Fermi_surface": {"electron_phonon_coupling": 0.277, "transport_coupling": {"along a": 0.303, "along c": 0.277}, "log_mean_phonon_meV": 33.2, "squared_plasma_energy_eV2": {"along a": 19.3, "along c": 5.13}}}}, "mean_resistivity_at_295_K": {"range_across_methods_as_percent_of_their_mean": 16.0, "over_copper's_in_the_same_functional": {"r²SCAN": 11.2, "PBEsol": 9.89, "RPBE": 10.2}}, "convergence_in_r²SCAN_at_295_K": {"meshes": {"electrons": [24, 24, 4], "phonons": [6, 6, 1], "scattering": [24, 24, 8]}, "compared_with": "only a scattering mesh of half the divisions", "largest_change_of_the_resistivity_along_an_axis_percent": -0.2}, "run_times": ["r²SCAN relaxation of the crystal, with a search for lower electronic states, in the DFT code (8 atoms): 50 s on 32 vCPUs (AMD EPYC).", "PBEsol relaxation of the crystal, with a search for lower electronic states, in the DFT code (8 atoms): 39 s on 32 vCPUs (AMD EPYC).", "RPBE relaxation of the crystal, with a search for lower electronic states, in the DFT code (8 atoms): 41 s on 32 vCPUs (AMD EPYC).", "r²SCAN phonons and phonon-limited resistivity, in the DFT code, 2 runs (8 atoms): 1,083 to 1,555 s each on 32 vCPUs (AMD EPYC, Intel Xeon).", "PBEsol phonons and phonon-limited resistivity, in the DFT code, 2 runs (8 atoms): 721 to 763 s each on 32 vCPUs (AMD EPYC).", "RPBE phonons and phonon-limited resistivity, in the DFT code, 2 runs (8 atoms): 610 to 810 s each on 32 vCPUs (AMD EPYC, Intel Xeon)."]}